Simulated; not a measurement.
{"material": "amorphous Ba₀.₆Y₀.₄O₁.₂ on SiGe₃", "family": "amorphous insulators on silicon, germanium and other cubic channels", "design": {"channel": "SiGe3", "host": "Ba", "guest": "Y", "share": 0.4, "nitrogen": 0}, "what": "one cell of amorphous Ba₀.₆Y₀.₄O₁.₂", "formula": "Ba24Y16O48", "method": "Quenched from the melt with the learned potential PET-MAD, which also gave the vibrations, and relaxed with its cell in r²SCAN (our DFT code). The gap with vibrations is from one snapshot, so its difference from the gap at rest is noisy. A gap is at Γ. It passes over one filled level for every 20 anions, and up to as many empty ones that are spread over fewer than ten atoms. The optical permittivity is from r²SCAN in VASP.", "check_against_measurements": {"summary": "This method failed its check, against internal photoemission from one group on 12 channels and photoemission from seven groups on silicon. Between channels, a change in the insulator's conduction edge over the channel's valence edge was 0.68 eV off (root mean square), where 0.5 was allowed and predicting no change gives 0.70. A change of insulator was 0.69 eV off for electrons, against 0.64, and 0.87 for holes, against 0.92. Without silica, both were about twice as far off as predicting no change. Against internal photoemission, the conduction edges of insulators other than silica lay 0.5 eV too low on silicon, on average, and 0.5 eV too high on germanium. Barriers for holes were 0.7 eV too high on average, and Al₂O₃'s and HfO₂'s on silicon 0.9 to 2.3 eV too high. Nine of the alloy channels weren't compared, SiGe among them. The channel's gap, which the barrier for electrons subtracts, is unchecked, as are the density, the permittivity and the bonds.", "properties": {}}, "caveats": ["By our own rule, a cell is partly crystallised if its cations' strongest Bragg peak is over half a perfect crystal's. Glassy ones have 0.15 to 0.4 of it, and some lie between.", "The hybrid's gaps of these glasses can miss those of real films by about 2 eV either way. Silica's is 9.9 eV against a measured 8.9 (Afanas'ev and Stesmans, 2000)."], "quench_ps": 13.8, "partly_crystallised": false, "density_g_cm3": 4.957, "optical_permittivity_zz": 3.535, "gap_ev": {"r2scan": 2.737, "hse06": 3.617, "dielectric_dependent_pbe0": 4.606, "dielectric_dependent_pbe0_with_vibrations": 4.393}, "cations": {"Ba": {"anions_around": 5.208, "median_bond_angstrom": 2.67}, "Y": {"anions_around": 5.375, "median_bond_angstrom": 2.25}}, "largest_force_left_ev_angstrom": 0.082, "structure_from_learned_potential": {"lattice_angstrom": [[12.399, 0.0, 0.0], [0.0, 12.399, 0.0], [0.0, 0.0, 12.399]], "sites_fractional": [["Ba", 0.7694, 0.3376, 0.7159], ["O", 0.5581, 0.9973, 0.5466], ["O", 0.1256, 0.1943, 0.8057], ["Ba", 0.3068, 0.2766, 0.7921], ["O", 0.8906, 0.1174, 0.0801], ["Y", 0.7781, 0.2602, 0.1641], ["Y", 0.4929, 0.5887, 0.4932], ["O", 0.8784, 0.5576, 0.3574], ["Ba", 0.779, 0.6107, 0.5877], ["O", 0.7844, 0.5455, 0.798], ["O", 0.9372, 0.3088, 0.2395], ["O", 0.1707, 0.4167, 0.3457], ["Ba", 0.0189, 0.4919, 0.2101], ["Y", 0.9524, 0.5529, 0.8161], ["O", 0.8467, 0.0671, 0.4956], ["O", 0.1966, 0.9296, 0.4145], ["O", 0.6326, 0.474, 0.5471], ["Ba", 0.1386, 0.6407, 0.9959], ["Ba", 0.3647, 0.0354, 0.4982], ["O", 0.9824, 0.3871, 0.7632], ["O", 0.6618, 0.9743, 0.3346], ["Ba", 0.0227, 0.5018, 0.4919], ["Ba", 0.2461, 0.5944, 0.6931], ["O", 0.9734, 0.501, 0.9918], ["Y", 0.1826, 0.7718, 0.485], ["O", 0.853, 0.1814, 0.8241], ["O", 0.5964, 0.6274, 0.9422], ["Ba", 0.7481, 0.7671, 0.8677], ["O", 0.0508, 0.7503, 0.1346], ["O", 0.0281, 0.9795, 0.663], ["O", 0.9786, 0.7377, 0.8585], ["Ba", 0.4999, 0.3259, 0.5809], ["O", 0.81, 0.7984, 0.6767], ["O", 0.998, 0.6141, 0.6552], ["Ba", 0.7175, 0.4293, 0.3692], ["O", 0.3363, 0.6018, 0.8829], ["O", 0.7682, 0.1915, 0.3252], ["Y", 0.9962, 0.7916, 0.6798], ["O", 0.7254, 0.9652, 0.8685], ["Ba", 0.4898, 0.0423, 0.1112], ["O", 0.7409, 0.3067, 0.9893], ["O", 0.4891, 0.3804, 0.8745], ["O", 0.6484, 0.1936, 0.6308], ["Ba", 0.2239, 0.8458, 0.2013], ["Ba", 0.7, 0.8663, 0.5118], ["O", 0.4382, 0.4801, 0.3572], ["O", 0.1228, 0.6514, 0.3704], ["O", 0.4331, 0.2409, 0.1314], ["Ba", 0.8337, 0.0312, 0.698], ["Y", 0.0289, 0.9919, 0.4775], ["O", 0.438, 0.8359, 0.1531], ["Ba", 0.1853, 0.9967, 0.7869], ["Y", 0.4905, 0.5445, 0.8273], ["Y", 0.0475, 0.2621, 0.6619], ["O", 0.3296, 0.665, 0.4679], ["Ba", 0.7508, 0.5079, 0.0088], ["O", 0.9109, 0.3233, 0.5387], ["Y", 0.7987, 0.0199, 0.2329], ["O", 0.6297, 0.3752, 0.1775], ["O", 0.6193, 0.696, 0.4421], ["Y", 0.7456, 0.1136, 0.9562], ["Ba", 0.9639, 0.8889, 0.0225], ["Y", 0.2136, 0.2894, 0.4515], ["O", 0.1968, 0.351, 0.6158], ["Ba", 0.4339, 0.6517, 0.0723], ["O", 0.6799, 0.1131, 0.1277], ["Ba", 0.9382, 0.7501, 0.3048], ["Ba", 0.9829, 0.2773, 0.9389], ["Y", 0.5535, 0.2952, 0.0139], ["O", 0.1454, 0.9776, 0.0609], ["Ba", 0.6139, 0.7979, 0.2525], ["O", 0.8008, 0.8564, 0.1707], ["O", 0.4411, 0.5446, 0.6592], ["O", 0.2602, 0.6127, 0.1637], ["O", 0.5623, 0.141, 0.9364], ["O", 0.1798, 0.7841, 0.662], ["Y", 0.4707, 0.3153, 0.2857], ["O", 0.9703, 0.0383, 0.3084], ["O", 0.5787, 0.265, 0.41], ["O", 0.3581, 0.2209, 0.4001], ["Ba", 0.5461, 0.0554, 0.7475], ["Y", 0.2717, 0.5617, 0.3276], ["Ba", 0.0841, 0.1277, 0.1723], ["O", 0.0865, 0.1731, 0.486], ["Y", 0.9216, 0.2111, 0.4029], ["O", 0.0006, 0.8184, 0.4953], ["O", 0.3476, 0.1034, 0.6998], ["Y", 0.6659, 0.1218, 0.4605]]}, "structure_after_r2scan": {"lattice_angstrom": [[12.289, -0.709, 0.037], [-0.709, 12.798, 0.2], [0.037, 0.2, 11.727]], "sites_fractional": [["Ba", 0.7533, 0.327, 0.719], ["O", 0.4839, 0.9974, 0.5538], ["O", 0.1357, 0.257, 0.816], ["Ba", 0.3289, 0.3143, 0.8894], ["O", 0.934, 0.1617, 0.0481], ["Y", 0.805, 0.2333, 0.1662], ["Y", 0.4811, 0.5353, 0.4878], ["O", 0.8568, 0.5312, 0.3018], ["Ba", 0.7256, 0.6453, 0.5829], ["O", 0.7407, 0.5472, 0.7971], ["O", 0.9565, 0.2983, 0.2464], ["O", 0.1485, 0.4381, 0.3784], ["Ba", 0.0265, 0.4884, 0.2041], ["Y", 0.914, 0.5668, 0.8034], ["O", 0.8764, 0.0372, 0.4759], ["O", 0.2188, 0.9341, 0.406], ["O", 0.6149, 0.4451, 0.547], ["Ba", 0.108, 0.6846, 0.9853], ["Ba", 0.3264, 0.0838, 0.4959], ["O", 0.9854, 0.4282, 0.7334], ["O", 0.63, 0.9533, 0.3531], ["Ba", 0.9945, 0.5092, 0.5053], ["Ba", 0.2879, 0.5718, 0.6895], ["O", 0.9557, 0.5291, 0.9892], ["Y", 0.1997, 0.7712, 0.4773], ["O", 0.8859, 0.1925, 0.7841], ["O", 0.602, 0.6125, 0.9861], ["Ba", 0.7426, 0.7721, 0.8763], ["O", 0.0576, 0.7845, 0.135], ["O", 0.0398, 0.9698, 0.662], ["O", 0.9567, 0.7368, 0.8477], ["Ba", 0.4856, 0.2871, 0.6303], ["O", 0.6934, 0.8224, 0.6789], ["O", 0.9254, 0.6407, 0.6319], ["Ba", 0.7238, 0.3789, 0.3878], ["O", 0.3766, 0.5199, 0.8737], ["O", 0.7655, 0.1757, 0.3467], ["Y", 0.019, 0.7936, 0.6756], ["O", 0.8114, 0.9593, 0.8994], ["Ba", 0.5335, 0.0295, 0.1435], ["O", 0.773, 0.3058, 0.986], ["O", 0.5472, 0.3598, 0.8384], ["O", 0.6525, 0.1549, 0.6366], ["Ba", 0.2377, 0.8886, 0.1817], ["Ba", 0.5232, 0.8097, 0.5399], ["O", 0.3975, 0.4487, 0.3358], ["O", 0.1247, 0.6535, 0.3695], ["O", 0.4268, 0.2564, 0.0815], ["Ba", 0.8189, 0.0061, 0.6782], ["Y", 0.0468, 0.9887, 0.4689], ["O", 0.4437, 0.8456, 0.1194], ["Ba", 0.1672, 0.0627, 0.8215], ["Y", 0.5537, 0.5322, 0.8213], ["Y", 0.0185, 0.2688, 0.6774], ["O", 0.3419, 0.6651, 0.4653], ["Ba", 0.7522, 0.5079, 0.0734], ["O", 0.8951, 0.3156, 0.5349], ["Y", 0.8017, 0.9986, 0.2999], ["O", 0.6412, 0.3314, 0.1794], ["O", 0.5929, 0.6626, 0.4107], ["Y", 0.7899, 0.114, 0.9438], ["Ba", 0.9561, 0.9395, 0.0635], ["Y", 0.2387, 0.3262, 0.4469], ["O", 0.3377, 0.4096, 0.5776], ["Ba", 0.409, 0.651, 0.0358], ["O", 0.7395, 0.0712, 0.1362], ["Ba", 0.9384, 0.7301, 0.3095], ["Ba", 0.9938, 0.3318, 0.9445], ["Y", 0.5889, 0.278, 0.9967], ["O", 0.1675, 0.0177, 0.0417], ["Ba", 0.6138, 0.7735, 0.2353], ["O", 0.8089, 0.8497, 0.22], ["O", 0.5013, 0.6108, 0.663], ["O", 0.2358, 0.5922, 0.144], ["O", 0.605, 0.1225, 0.9433], ["O", 0.1791, 0.7421, 0.6616], ["Y", 0.4492, 0.3019, 0.2593], ["O", 0.9991, 0.0497, 0.2916], ["O", 0.513, 0.2095, 0.4044], ["O", 0.2903, 0.2234, 0.3204], ["Ba", 0.5133, 0.0327, 0.7675], ["Y", 0.2654, 0.5698, 0.3227], ["Ba", 0.1261, 0.1674, 0.169], ["O", 0.0989, 0.2058, 0.5164], ["Y", 0.938, 0.2059, 0.4105], ["O", 0.0235, 0.8214, 0.4865], ["O", 0.3569, 0.1367, 0.7404], ["Y", 0.6195, 0.097, 0.4645]]}, "run_times": ["r²SCAN and HSE06 on the channel's crystal in our DFT code (8 atoms): 227 s on 16 vCPUs (AMD EPYC).", "melt, quench and vibrations of the glass with PET-MAD, 6 runs (88 atoms): 1,200 to 1,798 s each on 4 vCPUs (AMD EPYC).", "r²SCAN relaxation of the glass in our DFT code, 6 runs (88 atoms): 262 to 971 s each on 16 vCPUs (AMD EPYC, Intel Xeon).", "levels of the glass in our DFT code, once with HSE06 and twice with dielectric-dependent PBE0, 6 runs (88 atoms): 263 to 503 s each on 16 vCPUs (AMD EPYC, Intel Xeon).", "melt and quench of the insulator on the channel with PET-MAD, 10 runs (214 atoms): 664 to 1,320 s each on 16 vCPUs (AMD EPYC, Intel Xeon).", "r²SCAN relaxation of the stack in our DFT code, 10 runs (214 atoms): 333 to 560 s each on 16 vCPUs (AMD EPYC, Intel Xeon)."]}